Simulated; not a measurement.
{"formula": "Th3Al2C2", "space_group": "I4/mmm", "property": "orbital make-up of the electronic states", "method": {"name": "r²SCAN, with Löwdin's projections of the states", "program": "our DFT code", "known_error": "In our tests on 61 crystals, our DFT code and VASP agreed within 0.05 eV on a centre and 1 point on a share nine times in ten, but another choice of orbitals often changes a share by 10 to 60% of itself, and typically moves a centre by 0.1 eV, or by 0.3 for an early metal's d and 0.7 for a metal's p."}, "notes": ["Our DFT code projects the states on free atoms' orbitals, made orthogonal by Löwdin's method, and our own script averages over energy, so counts and shares are approximate.", "A shell's centre is the mean energy of the middle 80% of its filled states, over all its element's atoms, and its marks are the means around their 10% and 90% points. Its count includes its share of the bonds, so a formally empty shell has one too.", "Energies are from the Fermi level, and states are counted down to −12 eV, or −17 for Th 6d, Al 3p and C 2p. A shell may have gaps between its marks, so its centre is a mean and needn't be a level. Weight in a distant band can pull a mark far out, and the centre too.", "Densities of states are of both spins, and are converged to about 5%, except beside narrow peaks and in dips. Those at the Fermi level are averaged over about 0.1 eV, so beside a steep edge they take in its tail.", "The rest of the states lies in shells that aren't named, such as most elements' outer s, or in no orbital, as between the atoms. Most metals' empty p shells aren't projected on, so their neighbours' counts and shares take in part of that weight.", "The d shell of Th is wide enough to take in part of the neighbours' states, so its weight in the filled states and at the Fermi level can be too high.", "The f shell of Th is empty in the free atom, so its count is mixed in from other states, and its weight in the filled states and at the Fermi level depends much on the projection.", "These states are calculated without spin–orbit coupling, which would split Th 5f and Th 6d."], "values": {"filled_shells": {"Th 6d": {"electrons_per_atom": 2.6, "centre_eV": -2.38, "lower_mark_eV": null, "upper_mark_eV": -0.5}, "Th 5f": {"electrons_per_atom": 0.5, "centre_eV": -1.47, "lower_mark_eV": -5.1, "upper_mark_eV": -0.2}, "Al 3p": {"electrons_per_atom": 1.8, "centre_eV": -2.15, "lower_mark_eV": null, "upper_mark_eV": -0.5}, "C 2p": {"electrons_per_atom": 3.2, "centre_eV": -2.19, "lower_mark_eV": -4.3, "upper_mark_eV": -0.8}}, "states_at_the_fermi_level_per_eV_per_atom": 0.3, "mean_states_per_eV_per_atom_in_ranges_from_the_fermi_level": {"−1.5 to 0 eV": 0.66, "−0.3 to 0 eV": 0.55, "0 to 0.3 eV": 0.27, "0 to 1.5 eV": 0.58}, "shares_at_the_fermi_level_percent": {"Th 6d": 47, "Th 5f": 19, "Al 3p": 14, "C 2p": 10, "the rest": 10}, "states_at_the_fermi_level_per_eV_per_atom_of_its_element": {"Th 6d": 0.33, "Th 5f": 0.13, "Al 3p": 0.15, "C 2p": 0.1}}, "structure": {"cell": {"a": 3.768, "c": 20.786}, "sites": [["Th", "2a", 0, 0, 0], ["Th", "4e", 0, 0, 0.187], ["Al", "4e", 0, 0, 0.4047], ["C", "4e", 0, 0, 0.3059]], "relaxed_in": "r²SCAN", "starting_structure": "a calculated one, made by putting other elements into a structure from the Materials Project or the Crystallography Open Database and relaxing it with the learned potential PET-OMat"}, "ground_state": {"method": "r²SCAN", "program": "our DFT code", "energy_above_hull_meV_per_atom": 5, "magnetic_order": "none"}, "notes_on_the_results": {"notes": ["Part of Th 6d lies far down, among the s bands, which pull its lower mark down to −7.0 eV, so that isn't given as a value.", "Part of Al 3p lies far down, among the s bands, which pull its lower mark down to −6.1 eV, so that isn't given as a value.", "Within 1.5 eV of the Fermi level the density of states, per eV and atom and averaged over about 0.1 eV, is highest (0.97) at the lower end of that range. Within 1.5 eV of the Fermi level it is lowest (0.18) at +0.35 eV."]}, "run_times": {"this_property": ["Our DFT code, r²SCAN single point with density of states (7 atoms, 10×10×10 k-mesh, 18×18×18 k-mesh for the density of states): 24 s on 16 vCPUs (Intel Xeon)."]}}